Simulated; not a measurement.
{"formula": "MgAgAu4Al2", "space_group": "R-3m", "property": "orbital make-up of the electronic states", "method": {"name": "r²SCAN, with Löwdin's projections of the states", "program": "our DFT code", "known_error": "In our tests on 61 crystals, our DFT code and VASP agreed within 0.05 eV on a centre and 1 point on a share nine times in ten, but another choice of orbitals often changes a share by 10 to 60% of itself, and typically moves a centre by 0.1 eV, or by 0.3 for an early metal's d and 0.7 for a metal's p."}, "notes": ["Our DFT code projects the states on free atoms' orbitals, made orthogonal by Löwdin's method, and our own script averages over energy, so counts and shares are approximate.", "A shell's centre is the mean energy of the middle 80% of its filled states, over all its element's atoms, and its marks are the means around their 10% and 90% points. Its count includes its share of the bonds, so a formally empty shell has one too.", "Energies are from the Fermi level, and states are counted down to −12 eV, or −17 for Al 3p. A shell may have gaps between its marks, so its centre is a mean and needn't be a level. Weight in a distant band can pull a mark far out, and the centre too.", "Densities of states are of both spins, and are converged to about 5%, except beside narrow peaks and in dips. Those at the Fermi level are averaged over about 0.1 eV, so beside a steep edge they take in its tail.", "These states are calculated without spin–orbit coupling, which would split Au 5d."], "caution": "Some of these results are doubtful; see the notes after them.", "values": {"filled_shells": {"Ag 4d": {"electrons_per_atom": 9.8, "centre_eV": -5.05, "lower_mark_eV": -6.8, "upper_mark_eV": -3.6}, "Au 5d": {"electrons_per_atom": 9.7, "centre_eV": -5.38, "lower_mark_eV": -6.8, "upper_mark_eV": -3.7}, "Al 3p": {"electrons_per_atom": 2.7, "centre_eV": -4.16, "lower_mark_eV": -7.7, "upper_mark_eV": -0.7}}, "states_at_the_fermi_level_per_eV_per_atom": 0.25, "mean_states_per_eV_per_atom_in_ranges_from_the_fermi_level": {"−1.5 to 0 eV": 0.27, "−0.3 to 0 eV": 0.26, "0 to 0.3 eV": 0.25, "0 to 1.5 eV": 0.25}, "shares_at_the_fermi_level_percent": {"Al 3p": 37, "Au 5d": 14, "Ag 4d": 3, "the rest": 47}, "states_at_the_fermi_level_per_eV_per_atom_of_its_element": {"Ag 4d": 0.056, "Au 5d": 0.069, "Al 3p": 0.37}}, "structure": {"cell": {"a": 4.543, "c": 22.362}, "sites": [["Mg", "3a", 0, 0, 0], ["Ag", "3b", 0, 0, 0.5], ["Au", "6c", 0, 0, 0.121], ["Au", "6c", 0, 0, 0.3712], ["Al", "6c", 0, 0, 0.248]], "relaxed_in": "r²SCAN", "starting_structure": "a calculated one from the Alexandria database"}, "ground_state": {"method": "r²SCAN", "program": "our DFT code", "energy_above_hull_meV_per_atom": 49, "magnetic_order": "none"}, "notes_on_the_results": {"notes": ["Within 1.5 eV of the Fermi level the density of states, per eV and atom and averaged over about 0.1 eV, is highest (0.28) at +1.40 eV. Within 1.5 eV of the Fermi level it is lowest (0.22) at +0.65 eV.", "The rest of the states lies in shells that aren't named, such as most elements' outer s, or in no orbital, as between the atoms. At the Fermi level it is so large that the named shells are a poor description. Most metals' empty p shells aren't projected on, so their neighbours' counts and shares take in part of that weight."]}, "run_times": {"this_property": ["Our DFT code, r²SCAN single point with density of states (8 atoms, 9×9×9 k-mesh, 17×17×17 k-mesh for the density of states): 27 s on 16 vCPUs (AMD EPYC)."]}}